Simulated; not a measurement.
{"formula": "Cs3NdAc2Se6", "space_group": "C2/m", "property": "relaxed structure and formation energy", "method": {"name": "r²SCAN+rVV10", "program": "our DFT code", "known_error": "On compounds with a large volume per atom in our tests, it missed measured formation enthalpies by 0.06 eV per atom and volumes by 1.7% on average."}, "notes": ["A learned potential took the relaxation's first steps, and DFT finished it. No distortion of lower symmetry was looked for, except any that an order of spins or orbitals brings, so the crystal may be unstable against one.", "The values with spin–orbit coupling rest on a further run, with no atom moved. All the others leave it out. In our tests on six compounds, our DFT code and VASP differed by 0.01 eV per atom on average in the coupling's effect on the formation energy.", "The hull is built from a list of measured and predicted phases of these elements, in the same method. Most of those were relaxed by a learned potential and then loosely by DFT, which in a few left the potential's cell as it was.", "A label such as Cs1 counts that element's sites, in the structure's order.", "The formation energy is relative to bcc Cs, double hcp Nd, fcc Ac and trigonal Se.", "Our list of phases has no other structure of this formula, so none was compared.", "Nd is calculated as trivalent, with its 4f electrons held in the core, so their moment and levels are left out. Its PAW file is pslibrary's, regenerated with an added f projector that was set by agreement with VASP.", "Holding 4f in the core leaves false steps in formation energy from one lanthanide to the next. The energy above the hull mostly cancels these steps. A frozen 4f shell overstates the lanthanides' contraction. In our r²SCAN tests against measured cells, insulators' volumes were typically 2% too large with Pr or Nd and 1 to 2% too small with Dy to Tm, against 0.5% too large with Y, La or Lu.", "Actinium has no stable isotope, so this crystal is radioactive.", "The gap in r²SCAN+rVV10 is usually too narrow, but the 4f levels that are left out, above all Pr's and Tb's, can really lie inside a wide gap, and make the real one narrower still.", "With spin–orbit coupling a gap in r²SCAN+rVV10 is usually too narrow, so it needn't be nearer the real one than the gap without.", "Its values with spin–orbit coupling are our DFT code's without it, plus the changes that VASP finds in r²SCAN, since our DFT code can't add it with our PAW files that hold 4f electrons in the core."], "values": {"formation_energy_eV_per_atom": -2.074, "energy_above_hull_meV_per_atom": 5, "band_gap_eV": 2.5, "gap_is_direct": false, "least_direct_gap_eV": 2.67, "density_g_per_cm3": 5.52, "volume_Å3_per_atom": 36.84, "magnetic_order_without_4f_moments": "none", "formation_energy_with_spin_orbit_eV_per_atom": -2.061, "band_gap_with_spin_orbit_eV": 2.33, "least_direct_gap_with_spin_orbit_eV": 2.53, "dimensions_of_bonding": 3, "is_polar": false, "nearest_neighbours_Å": {"Nd–Se": 3.0, "Ac–Se": 3.12, "Cs–Se": 3.61}, "neighbours": {"Cs1": "6 Se (4 at 3.61 and 2 at 3.70 Å) [CsSe₆ octahedron, angles 74 to 106°]", "Cs2": "6 Se (4 at 3.61 and 2 at 3.69 Å) [CsSe₆ octahedron, angles 74 to 104°]", "Nd": "6 Se (4 at 3.00 and 2 at 3.01 Å) [NdSe₆ octahedron, angles 87 to 93°]", "Ac": "6 Se at 3.12 Å [AcSe₆ octahedron, angles 83 to 95°]", "Se1": "1 Nd at 3.01 Å, 2 Ac at 3.12 Å and 3 Cs (2 at 3.61 and 1 at 3.70 Å)", "Se2": "1 Nd at 3.00 Å, 2 Ac at 3.12 Å and 3 Cs (2 at 3.61 and 1 at 3.69 Å)"}, "lowest_mixture_of_other_formulas": [{"formula": "CsAcSe2", "space_group": "R-3m", "share_of_atoms": 0.667, "formation_energy_eV_per_atom": -2.103, "structure_is_from": "Alexandria"}, {"formula": "CsNdSe2", "space_group": "P6_3/mmc", "share_of_atoms": 0.333, "formation_energy_eV_per_atom": -2.032, "structure_is_by_analogy": true}], "energy_above_that_mixture_meV_per_atom": 5}, "structure": {"cell": {"a": 7.821, "b": 13.545, "c": 8.745, "beta": 107.35}, "sites": [["Cs", "2a", 0, 0, 0], ["Cs", "4g", 0, 0.3316, 0], ["Nd", "2d", 0, 0.5, 0.5], ["Ac", "4h", 0, 0.1665, 0.5], ["Se", "4i", 0.244, 0, 0.6971], ["Se", "8j", 0.2263, 0.3391, 0.6962]], "relaxed_in": "r²SCAN+rVV10", "before_relaxation": {"source": "a calculated one from the Alexandria database", "space_group": "C2/m", "cell": {"a": 7.905, "b": 13.689, "c": 8.829, "beta": 107.38}, "sites": [["Cs", "2a", 0, 0, 0], ["Cs", "4g", 0, 0.3323, 0], ["Nd", "2d", 0, 0.5, 0.5], ["Ac", "4h", 0, 0.1666, 0.5], ["Se", "4i", 0.2424, 0, 0.6944], ["Se", "8j", 0.2259, 0.3388, 0.6939]]}}, "notes_on_the_results": {"notes": ["Through its 6 Se, Nd shares edges with 6 Ac. Through its 6 Se, Ac shares edges with 3 Nd and 3 Ac. That count leaves out Cs.", "No moments survive from a start with parallel spins.", "The band gap is indirect, from Γ to the zone-boundary point k = (0, 1, 0). The least direct gap lies at a point near k = (0.5, 0.37, −0.5). Here k is in the reciprocal axes of the conventional cell.", "In VASP's r²SCAN, the gap with spin–orbit coupling is 2.39 eV, against 2.56 eV without it. Its band edges weren't searched for again with spin–orbit coupling, so its gap with that may be too wide."]}, "run_times": {"relaxation_and_ground_state": ["The learned potential PET-OMat, first guess at the structure, which DFT may not use (12 atoms): 7 s on 4 vCPUs (AMD EPYC).", "Our DFT code, r²SCAN+rVV10 single point (12 atoms, 3×3×3 k-mesh, spin-polarised): 1.9 min on 4 vCPUs (Intel Xeon).", "Our DFT code, r²SCAN+rVV10 relaxation, 2 runs (12 atoms): 38 s (100 k-points, 2 steps) and 94 s (3×3×3 k-mesh, 8 steps) on 16 vCPUs (Intel Xeon).", "Our DFT code, r²SCAN+rVV10 single point with band energies, 2 runs (12 atoms, 3×3×3 k-mesh): 13 s (bands at 77 k-points) and 29 s (bands at 57 k-points) on 16 vCPUs.", "Our DFT code, r²SCAN+rVV10 single point with band energies (12 atoms, 3×3×3 k-mesh, bands at 15 k-points): 52 s on 4 vCPUs (Intel Xeon)."]}}